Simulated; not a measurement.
{"material": "amorphous SiO₂/largely crystalline HfO₂ with an oxide layer of 50% Ce and 50% Ti", "family": "dipole layers between amorphous silica and largely crystalline hafnia", "design": {"dopant": "Ti", "codopant": "Ce", "share": 50}, "added_cations_1e14_per_cm2": {"Ce": 3.63, "Ti": 3.63}, "method": "Learned potentials made this structure. NEP89 quenched the two films, and PET-MAD relaxed them, and then, with every mass set to 25 u, melted the middle of the stack at 5000 K, held it at 3200 K for 4.5 ps, cooled it to 1400 K in 9 ps and then to 100 K, and relaxed it. r²SCAN at 500 eV (PAW, Γ point, dipole correction) then relaxed it for up to 12 steps, towards 0.12 eV/Å. Atoms tagged 0 stayed where the potentials put them, and those tagged 2 moved as one body. The undoped stacks' and crystalline oxides' values were calculated beforehand in the DFT code, with the same PAW files. A threshold shift is the vacuum step of a blank, which is the same stack with a layer of HfO₂, less this stack's.", "check_against_measurements": "This method missed its check: for six elements, differences between mean shifts were 0.32 V off, where 0.25 was allowed and predicting no change gives 0.44. That supports a large change's direction, and not its size. The other quantities are unchecked. No measured shift was compared for Ce. Measured with Ti alone, in other stacks: about +0.25 V for 1 nm of its oxide (Maeng et al., Applied Physics Letters 96, 082905, 2010).", "limits": "There is no silicon channel, gate metal or fixed charge, and the layer was put at the interface by hand. The potentials have no explicit long-range electrostatics. PET-MAD's energies favour large dipoles more than r²SCAN's do, so it probably exaggerates differences between layers. The slab's free faces can set its gap. The melt's height is fixed by an assumed volume for each oxide, which the added thickness mostly repeats.", "note": "This is one small glass. Its step scatters from glass to glass by 0.6 to 1.2 V, depending on the layer, so only the mean of many is a prediction. A state's shares are as the DFT code divides it among the atoms, and another division would give other shares.", "zero_of_the_shifts": "The blank only adds HfO₂ to HfO₂, which should shift nothing, yet its vacuum step lies 0.26 ± 0.05 V from that of the stack with no layer, for an unknown cause. So the zero of these shifts is unsure by about that much, and those from the blank were mostly more negative than the measured ones.", "threshold_shift_of_all_cells_V": {"mean": -0.348, "standard_error": 0.055, "cells": 124, "mean_from_the_stack_with_no_layer": -0.085}, "r2SCAN": {"vacuum_step_hafnia_less_silica_eV": -1.666, "slab_gap_eV": 1.085, "highest_filled_state_shares": {"O": 0.94, "Si": 0.0, "Hf": 0.04, "Ce": 0.02, "Ti": 0.01}, "lowest_empty_state_shares": {"O": 0.05, "Si": 0.0, "Hf": 0.0, "Ce": 0.94, "Ti": 0.0}, "threshold_shift_V": -0.239, "largest_force_left_eV_per_angstrom": 0.063, "dopants": {"Ce": {"effective_coordination_number": 5.65, "oxygen_bond_angstrom": 2.285, "share_of_its_oxygens_on_Si": 0.27, "share_of_its_oxygens_on_Hf": 0.59}, "Ti": {"effective_coordination_number": 4.88, "oxygen_bond_angstrom": 1.907, "share_of_its_oxygens_on_Si": 0.24, "share_of_its_oxygens_on_Hf": 0.53}}, "Si_O_Si_bridges": 42, "oxygens_on_one_Si": 12, "O_O_bonds": 0}, "structure_from_the_learned_potentials": {"cell_angstrom": [10.5, 10.5, 29.0], "elements": "O O O O O Si O Si O O O O Si O Si O Si O Si O O O O Si O Si Si Si O Si O O O Si O Si Si O Si Si O O Si O O Si O Si O O O O O O O Si Si O O O O Si O O O O O O Si O O Si O Hf O O O O Hf Hf O O Hf O O Hf O O Hf O Hf O O O O O Hf O Hf O O O O O O O Hf O O O Hf Hf Hf O O Hf O Hf Hf O O O Hf Hf Hf O O O O O O Hf Hf Hf O O Hf O O O O O O Hf O O O O O O Ce O O Ce Ti O Ti O Ce O O O Ti Ti O Ce O O", "tags": "000101110101011001100000000101101110000000101101110011000101111110111101122221211211221121212222121122221221211221121212221111222112111211111212111111111111111111111111", "positions_angstrom": [[1.98, 3.914, 7.784], [7.871, 2.614, 7.902], [5.545, 5.747, 6.406], [4.472, 7.19, 9.373], [4.013, 0.08, 5.826], [3.659, 1.292, 11.223], [5.778, 3.796, 10.719], [2.051, 5.148, 10.913], [9.98, 6.447, 5.024], [6.568, 10.058, 14.676], [4.756, 4.007, 8.174], [0.224, 7.62, 13.316], [0.583, 4.335, 8.514], [5.619, 2.046, 15.197], [5.456, 9.2, 11.642], [0.914, 9.46, 8.764], [7.845, 2.907, 6.287], [1.741, 4.679, 12.411], [2.183, 10.322, 9.335], [8.814, 4.104, 5.766], [8.344, 1.584, 5.452], [6.611, 7.559, 8.083], [1.002, 4.284, 5.37], [5.262, 9.753, 6.442], [1.362, 9.98, 6.25], [8.335, 0.04, 5.974], [10.143, 5.045, 5.865], [8.911, 0.905, 11.884], [5.351, 8.254, 5.819], [6.862, 8.566, 14.2], [10.157, 1.756, 12.599], [2.798, 0.661, 8.078], [9.788, 4.652, 12.562], [9.294, 8.131, 12.654], [6.187, 9.068, 10.21], [9.176, 7.733, 5.663], [5.084, 4.227, 6.604], [10.095, 8.07, 6.959], [2.203, 3.553, 6.196], [0.196, 9.522, 7.315], [6.27, 3.27, 6.036], [4.989, 9.603, 8.029], [6.61, 0.818, 15.643], [9.394, 0.018, 7.229], [8.799, 1.477, 10.302], [4.552, 3.568, 9.707], [2.123, 1.965, 5.891], [3.462, 7.71, 10.537], [9.233, 9.703, 12.029], [3.308, 4.446, 10.258], [6.756, 10.362, 6.313], [8.835, 9.25, 5.045], [4.316, 8.06, 11.852], [1.442, 4.297, 17.463], [10.26, 2.956, 8.686], [2.582, 0.539, 6.478], [6.294, 7.138, 6.536], [3.056, 9.106, 9.89], [7.734, 7.048, 5.855], [4.688, 4.362, 14.135], [8.508, 4.211, 10.288], [8.494, 5.158, 11.702], [7.259, 4.749, 12.663], [2.266, 6.762, 10.984], [2.185, 0.768, 10.678], [10.331, 5.324, 7.467], [4.246, 1.98, 9.862], [0.771, 5.006, 9.945], [8.766, 2.813, 9.34], [7.511, 1.413, 12.541], [3.7, 4.014, 5.788], [5.534, 8.369, 8.933], [8.672, 9.364, 16.795], [1.743, 7.32, 22.448], [5.24, 0.637, 23.976], [10.492, 0.95, 22.149], [5.239, 3.444, 23.914], [6.259, 0.135, 17.076], [8.743, 2.07, 22.443], [1.52, 6.138, 13.937], [1.662, 1.911, 15.956], [1.74, 0.637, 23.971], [3.521, 3.656, 19.829], [3.464, 0.771, 17.397], [5.244, 8.697, 23.922], [5.244, 7.321, 22.452], [6.013, 5.123, 16.325], [10.117, 10.282, 18.819], [3.493, 9.986, 23.547], [1.746, 7.527, 20.401], [10.494, 9.988, 23.545], [3.321, 6.747, 14.07], [3.492, 0.952, 22.156], [8.743, 5.885, 23.973], [5.238, 5.884, 23.976], [6.996, 8.729, 21.971], [1.44, 0.356, 17.519], [10.492, 6.204, 22.154], [8.516, 0.555, 17.807], [5.174, 7.463, 20.322], [1.741, 5.884, 23.969], [3.492, 6.204, 22.153], [1.739, 3.444, 23.908], [6.992, 6.205, 22.16], [0.89, 9.511, 16.265], [3.486, 3.474, 21.958], [10.49, 4.733, 23.538], [3.365, 7.568, 18.008], [10.492, 8.724, 21.967], [1.749, 2.634, 20.157], [10.424, 3.353, 19.497], [3.488, 4.734, 23.54], [5.241, 2.07, 22.447], [7.492, 0.031, 19.42], [8.065, 1.502, 15.927], [6.994, 9.987, 23.552], [5.989, 7.389, 14.831], [1.741, 2.069, 22.44], [6.798, 8.786, 19.859], [1.746, 8.695, 23.917], [8.741, 3.446, 23.912], [10.487, 3.475, 21.955], [9.954, 8.079, 16.07], [6.899, 3.394, 19.842], [0.173, 8.694, 19.799], [1.139, 6.64, 15.881], [6.99, 3.478, 21.96], [6.992, 0.955, 22.162], [8.744, 8.696, 23.925], [6.926, 2.34, 18.141], [1.98, 9.854, 19.278], [6.99, 4.735, 23.544], [5.143, 1.059, 18.431], [3.405, 8.556, 19.768], [8.759, 7.782, 20.207], [8.747, 0.638, 23.973], [8.828, 6.358, 18.495], [5.205, 2.16, 20.28], [9.412, 3.91, 17.537], [9.998, 5.216, 19.666], [4.249, 3.093, 17.997], [3.501, 8.728, 21.966], [0.066, 7.533, 18.123], [8.744, 7.323, 22.453], [5.307, 4.706, 20.078], [8.498, 8.221, 14.161], [1.424, 4.126, 14.747], [2.988, 5.375, 19.085], [10.481, 1.866, 17.758], [4.72, 0.133, 11.731], [5.268, 6.04, 18.353], [9.583, 3.396, 14.926], [7.34, 4.921, 18.608], [5.924, 2.998, 12.695], [2.178, 6.127, 17.432], [4.959, 9.882, 19.547], [4.757, 5.976, 14.905], [8.757, 2.519, 20.257], [7.71, 3.924, 16.345], [8.732, 6.848, 11.715], [3.591, 5.51, 16.419], [6.95, 7.481, 18.357], [0.148, 3.355, 13.399], [0.379, 3.285, 16.364], [8.84, 6.369, 16.504], [3.547, 2.989, 15.903], [3.761, 2.323, 12.45], [6.616, 8.75, 12.622]]}, "structure_after_r2SCAN": {"cell_angstrom": [10.5, 10.5, 29.0], "elements": "O O O O O Si O Si O O O O Si O Si O Si O Si O O O O Si O Si Si Si O Si O O O Si O Si Si O Si Si O O Si O O Si O Si O O O O O O O Si Si O O O O Si O O O O O O Si O O Si O Hf O O O O Hf Hf O O Hf O O Hf O O Hf O Hf O O O O O Hf O Hf O O O O O O O Hf O O O Hf Hf Hf O O Hf O Hf Hf O O O Hf Hf Hf O O O O O O Hf Hf Hf O O Hf O O O O O O Hf O O O O O O Ce O O Ce Ti O Ti O Ce O O O Ti Ti O Ce O O", "tags": "000101110101011001100000000101101110000000101101110011000101111110111101122221211211221121212222121122221221211221121212221111222112111211111212111111111111111111111111", "positions_angstrom": [[1.98, 3.914, 7.784], [7.871, 2.614, 7.902], [5.545, 5.747, 6.406], [4.494, 7.199, 9.411], [4.013, 0.08, 5.826], [3.676, 1.303, 11.211], [5.86, 3.771, 10.642], [2.099, 5.122, 10.899], [9.98, 6.447, 5.024], [6.552, 10.12, 14.574], [4.756, 4.007, 8.174], [0.244, 7.716, 13.14], [0.583, 4.335, 8.514], [5.588, 2.107, 15.08], [5.514, 9.259, 11.604], [0.914, 9.46, 8.764], [7.845, 2.907, 6.287], [1.753, 4.609, 12.38], [2.188, 10.312, 9.334], [8.814, 4.104, 5.766], [8.344, 1.584, 5.452], [6.611, 7.559, 8.083], [1.002, 4.284, 5.37], [5.262, 9.753, 6.442], [1.362, 9.98, 6.25], [8.335, 0.04, 5.974], [10.143, 5.045, 5.865], [8.928, 0.981, 11.844], [5.351, 8.254, 5.819], [6.904, 8.637, 14.116], [10.186, 1.872, 12.492], [2.798, 0.661, 8.078], [9.823, 4.821, 12.523], [9.296, 8.22, 12.544], [6.214, 9.115, 10.167], [9.176, 7.733, 5.663], [5.084, 4.227, 6.604], [10.095, 8.07, 6.959], [2.203, 3.553, 6.196], [0.196, 9.522, 7.315], [6.27, 3.27, 6.036], [4.989, 9.603, 8.029], [6.598, 0.894, 15.52], [9.394, 0.018, 7.229], [8.744, 1.533, 10.281], [4.59, 3.549, 9.688], [2.123, 1.965, 5.891], [3.498, 7.718, 10.585], [9.264, 9.8, 11.961], [3.366, 4.428, 10.275], [6.756, 10.362, 6.313], [8.835, 9.25, 5.045], [4.39, 8.118, 11.859], [1.352, 4.479, 17.392], [10.26, 2.956, 8.686], [2.582, 0.539, 6.478], [6.294, 7.138, 6.536], [3.022, 9.081, 9.92], [7.734, 7.048, 5.855], [4.684, 4.424, 14.047], [8.541, 4.28, 10.252], [8.498, 5.242, 11.651], [7.281, 4.794, 12.624], [2.353, 6.724, 11.096], [2.207, 0.771, 10.672], [10.331, 5.324, 7.467], [4.279, 1.968, 9.849], [0.828, 5.045, 9.92], [8.752, 2.859, 9.32], [7.561, 1.466, 12.575], [3.7, 4.014, 5.788], [5.541, 8.374, 8.928], [8.671, 9.47, 16.698], [1.716, 7.444, 22.292], [5.213, 0.761, 23.82], [10.465, 1.074, 21.993], [5.212, 3.568, 23.758], [6.243, 0.227, 16.954], [8.716, 2.194, 22.287], [1.497, 6.233, 13.788], [1.662, 2.055, 15.847], [1.713, 0.761, 23.815], [3.499, 3.776, 19.689], [3.459, 0.893, 17.266], [5.217, 8.821, 23.766], [5.216, 7.445, 22.296], [5.965, 5.226, 16.19], [10.122, 10.424, 18.689], [3.466, 10.11, 23.391], [1.724, 7.644, 20.246], [10.467, 10.112, 23.389], [3.308, 6.813, 13.932], [3.465, 1.075, 22.0], [8.716, 6.009, 23.817], [5.21, 6.007, 23.82], [6.969, 8.853, 21.815], [1.426, 0.494, 17.397], [10.465, 6.327, 21.998], [8.517, 0.674, 17.686], [5.15, 7.578, 20.162], [1.714, 6.008, 23.813], [3.465, 6.328, 21.997], [1.712, 3.568, 23.752], [6.964, 6.329, 22.004], [0.882, 9.654, 16.147], [3.458, 3.598, 21.802], [10.462, 4.857, 23.382], [3.361, 7.677, 17.858], [10.465, 8.848, 21.812], [1.727, 2.771, 20.001], [10.395, 3.49, 19.362], [3.461, 4.858, 23.384], [5.214, 2.194, 22.291], [7.454, 0.159, 19.27], [8.042, 1.594, 15.794], [6.966, 10.111, 23.396], [6.005, 7.463, 14.711], [1.714, 2.193, 22.284], [6.768, 8.912, 19.716], [1.718, 8.819, 23.761], [8.714, 3.57, 23.756], [10.46, 3.599, 21.799], [9.962, 8.204, 15.945], [6.884, 3.526, 19.689], [0.16, 8.816, 19.655], [1.138, 6.78, 15.714], [6.963, 3.602, 21.805], [6.965, 1.079, 22.006], [8.717, 8.82, 23.769], [6.885, 2.478, 17.98], [1.966, 9.965, 19.132], [6.963, 4.859, 23.388], [5.135, 1.162, 18.3], [3.381, 8.671, 19.63], [8.734, 7.918, 20.051], [8.72, 0.762, 23.817], [8.782, 6.503, 18.356], [5.183, 2.289, 20.12], [9.362, 4.022, 17.39], [9.903, 5.333, 19.54], [4.211, 3.221, 17.833], [3.474, 8.852, 21.81], [0.062, 7.639, 17.988], [8.716, 7.447, 22.297], [5.28, 4.826, 19.923], [8.544, 8.31, 14.086], [1.401, 4.257, 14.699], [2.986, 5.492, 18.932], [10.472, 2.01, 17.631], [4.773, 0.183, 11.726], [5.222, 6.166, 18.199], [9.586, 3.477, 14.815], [7.308, 5.052, 18.45], [5.947, 3.024, 12.628], [2.138, 6.265, 17.291], [4.935, 10.001, 19.414], [4.739, 6.067, 14.767], [8.728, 2.632, 20.089], [7.666, 4.019, 16.211], [8.694, 6.935, 11.637], [3.542, 5.602, 16.27], [6.909, 7.61, 18.208], [0.177, 3.46, 13.29], [0.349, 3.431, 16.248], [8.838, 6.497, 16.37], [3.537, 3.105, 15.767], [3.76, 2.352, 12.424], [6.724, 8.822, 12.533]]}, "run_times": ["melt and quench of 2 cells with the learned potential PET-MAD, 64 runs (168 atoms): 2,435 to 5,540 s each on 4 vCPUs (AMD EPYC, Intel Xeon).", "r²SCAN relaxation, 128 runs (168 atoms): 388 to 6,854 s each on 16 vCPUs (AMD EPYC, Intel Xeon).", "HSE06 single point, 3 runs (168 atoms): 588 to 840 s each on 16 vCPUs (AMD EPYC)."]}